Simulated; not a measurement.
{"formula": "Zr3SnO8", "space_group": "I-42m", "property": "piezoelectric response", "method": {"name": "r²SCAN, from the Berry phases and stresses of strained cells, the Born charges and the vibrations at Γ, at 0 K", "program": "dft", "known_error": "In our tests of r²SCAN on three crystals like wurtzite, d₃₃ was 2 to 20% from the measured one, and a soft crystal's coefficients, or those whose electrons' and atoms' parts largely cancel, can be much further off."}, "notes": ["The coefficients are the independent ones of one domain, in Voigt's notation, with x along a and y in the plane of a and b. e is for a held strain, and d for a free crystal. Both change sign in the inverted crystal.", "The values leave out spin–orbit coupling.", "The remaining notes are on the crystal's structure and ground state.", "The gap in r²SCAN is typically 20 to 30% too narrow, by our tests."], "values": {"largest_longitudinal_e_C_per_m2": null, "largest_longitudinal_d_pC_per_N": null, "largest_shear_d_pC_per_N": null, "size_of_hydrostatic_d_pC_per_N": null, "largest_longitudinal_g_mV_m_per_N": null, "largest_thickness_coupling_k2_percent": null, "largest_shear_thickness_coupling_k2_percent": null, "largest_clamped_film_e31f_C_per_m2": null, "largest_harvesting_figure_GPa": null, "e_C_per_m2": null, "d_pC_per_N": null}, "structure": {"cell": {"a": 5.094, "c": 10.541}, "sites": [["Zr", "2a", 0, 0, 0], ["Zr", "4d", 0, 0.5, 0.25], ["Sn", "2b", 0, 0, 0.5], ["O", "8i", 0.2197, 0.2197, 0.1557], ["O", "8i", 0.2358, 0.2358, 0.4041]], "relaxed_in": "r²SCAN", "starting_structure": "a calculated one from the Alexandria database"}, "ground_state": {"method": "r²SCAN", "program": "dft", "energy_above_hull_meV_per_atom": 54, "magnetic_order": "none"}, "notes_on_the_results": {"notes": ["No reliable coefficients were found. With the atoms free, the lowest eigenvalue of the elastic constants, which counts a shear's constant twice, is −477.0 GPa, and still −352.1 GPa with the vibrations and strains stiffened by their likely error, so in this method the structure is mechanically unstable. The lowest eigenvalue belongs to the strain ε₆, with x along a and y in the plane of a and b. What the strained cells gave in r²SCAN follows. Those numbers are for a cell that is held in this shape, and don't count as results. Elastic constants, with the atoms free and no field: C₁₁ = 433, C₁₂ = 141, C₁₃ = 86.6, C₃₃ = 299, C₄₄ = 29.2 and C₆₆ = −238 GPa. Piezoelectric stress coefficients, with x along a and y in the plane of a and b: e₁₄ = −0.72 and e₃₆ = −8.33 C/m²."]}, "run_times": {"this_property": ["r²SCAN DFPT Γ-point phonons, permittivity and Born charges with their ground state (12 atoms, 75 k-points, further k-points of its own for the field's response): 24 s on 16 vCPUs (AMD EPYC).", "r²SCAN single point with Berry-phase polarisation, 5 runs (12 atoms, 5×5×5 k-mesh): 9 to 19 s each on 4 vCPUs (AMD EPYC), summing to 67 s.", "Together these used 11 vCPU-minutes."]}}